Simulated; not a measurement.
{"formula": "Rb2Y2NpSe6", "space_group": "C2/m", "property": "band gap", "method": {"name": "HSE06, without phonons or spin–orbit coupling", "program": "dft", "known_error": "We have no test on such magnets, and in our tests on four magnetic dioxides of actinides HSE06 missed the measured gap by 0.3 eV on average."}, "notes": ["Whether the gap is direct is judged in the zone of the magnetic cell, which is twice as large as the crystal's primitive cell and folds its bands.", "Spin–orbit coupling, which is left out, splits a partly filled f shell, and may change this gap markedly.", "The remaining notes are on the crystal's structure and ground state.", "A partly filled 5f shell has several states in r²SCAN, and a calculation can end in one that is up to 0.1 eV per atom above the lowest, with another gap and another ranking of the magnetic orders.", "The ground state's moments on neptunium are the spins alone, without the orbital moments that spin–orbit coupling brings. The real moments on neptunium, and their order, may be quite different, or they may vanish.", "r²SCAN puts the filled 5f levels of neptunium too high and the empty ones too low, so the real gap may be much wider than r²SCAN's.", "r²SCAN+rVV10 can choose the wrong magnetic order, or give one to a crystal that really has none."], "caution": "The crystal's structure or ground state is in some doubt; see the notes after the results.", "structure": {"cell": {"a": 7.185, "b": 12.439, "c": 8.402, "beta": 106.81}, "sites": [["Rb", "4g", 0, 0.1686, 0], ["Y", "4h", 0, 0.3334, 0.5], ["Np", "2c", 0, 0, 0.5], ["Se", "4i", 0.2638, 0, 0.306], ["Se", "8j", 0.2305, 0.1645, 0.6943]], "relaxed_in": "r²SCAN+rVV10", "starting_structure": "a calculated one from the Alexandria database"}, "values": {"band_gap_eV": 2.47, "gap_type": "indirect", "least_direct_gap_eV": 2.56, "band_gap_with_spin_orbit_eV": null}, "ground_state": {"method": "r²SCAN+rVV10", "program": "dft", "energy_above_hull_meV_per_atom": 11, "band_gap_eV": 1.47, "band_gap_with_spin_orbit_eV": 1.29, "magnetic_order": "antiferromagnetic"}, "notes_on_the_results": {"notes": ["HSE06 with spin–orbit coupling isn't set up here for magnets. The change that the coupling makes in r²SCAN+rVV10 would leave a gap of 2.29 eV, but what it does to this partly filled shell there needn't hold in HSE06.", "The remaining notes are on the crystal's structure and ground state.", "The spins lie 7.2 Å or more apart and hardly couple, so they would be paramagnetic at all but the lowest temperatures.", "The ground state's band edges weren't searched for again with spin–orbit coupling, so its gap with that may be too wide."]}, "run_times": {"this_property": ["HSE06 single point with band energies, 2 runs (22 atoms, 12 k-points, bands at 6 k-points, spin-polarised): 9.6 to 18 min each on 32 vCPUs.", "PBEsol+U single point, 2 runs (22 atoms, 4 k-points, spin-polarised): 47 s to 4.9 min each on 4 vCPUs (Intel Xeon).", "PBEsol+U search for the lowest filling of the orbitals (22 atoms, 4 k-points, spin-polarised, light settings): 3.7 min on 4 vCPUs (Intel Xeon).", "Together these used 15 vCPU-hours."]}}